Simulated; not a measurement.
{"formula": "Cs7Fe4F15", "space_group": "P2_1/c", "property": "relaxed structure and formation energy", "method": {"name": "r²SCAN+U (U = 2.5 eV on Fe)", "program": "dft", "known_error": "On oxides and halides with a U in our tests, it missed measured formation enthalpies by 0.03 eV per atom and volumes by 1% on average. Its competing phases and elements may have used any of our builds. Put on one zero, their energies agreed within 0.13 meV per atom in nine of ten, but about one magnetic run in fifty ended in another state."}, "notes": ["A learned potential took the relaxation's first steps, and DFT finished it. No distortion of lower symmetry was looked for, except any that an order of spins or orbitals brings, so the crystal may be unstable against one.", "The hull is built from a list of measured and predicted phases of these elements, in the same method. Most of those were relaxed by a learned potential and then loosely by DFT, which in a few left the potential's cell as it was.", "The energies of the metals with a U, and of O₂, F₂ and Cl₂, each have a shift that is fitted to measured formation enthalpies.", "In our tests on fluorides of Cr and Co, the method favoured the metal's higher valence by about 0.2 eV per metal atom, which bears on the energy above the hull.", "A label such as Cs1 counts that element's sites, in the structure's order.", "The formation energy is relative to bcc Cs, Fe's fitted energy and F₂'s fitted energy.", "Our list of phases has no other structure of this formula, so none was compared.", "In our tests on five chlorides and bromides, the gap in r²SCAN with a U was up to 1.5 eV too narrow. We have tested no fluoride, whose gap may be several eV too narrow.", "r²SCAN+U can choose the wrong magnetic order, or give one to a crystal that really has none."], "caution": "Some of these results are doubtful; see the notes after them.", "structure": {"cell": {"a": 7.822, "b": 11.065, "c": 11.89, "beta": 92.39}, "sites": [["Cs", "2a", 0, 0, 0], ["Cs", "4e", 0.1582, 0.1511, 0.3039], ["Cs", "4e", 0.3281, 0.0021, 0.6686], ["Cs", "4e", 0.4996, 0.1805, 0.0275], ["Fe", "4e", 0.0771, 0.6647, 0.929], ["Fe", "4e", 0.2634, 0.672, 0.7271], ["F", "2c", 0, 0, 0.5], ["F", "4e", 0.0248, 0.6031, 0.7546], ["F", "4e", 0.1499, 0.2366, 0.5598], ["F", "4e", 0.1706, 0.7362, 0.0825], ["F", "4e", 0.1739, 0.6834, 0.3351], ["F", "4e", 0.3105, 0.591, 0.8972], ["F", "4e", 0.3365, 0.5204, 0.6408], ["F", "4e", 0.4933, 0.7439, 0.726]], "relaxed_in": "r²SCAN+U (U = 2.5 eV on Fe)", "before_relaxation": {"source": "a measured one from the Crystallography Open Database", "space_group": "P2_1/c", "cell": {"a": 7.897, "b": 11.077, "c": 11.819, "beta": 92.49}, "sites": [["Cs", "2a", 0, 0, 0], ["Cs", "4e", 0.1586, 0.1529, 0.3033], ["Cs", "4e", 0.3306, 0.0033, 0.6685], ["Cs", "4e", 0.4964, 0.1821, 0.0307], ["Fe", "4e", 0.076, 0.6629, 0.9293], ["Fe", "4e", 0.2642, 0.6717, 0.7246], ["F", "2c", 0, 0, 0.5], ["F", "4e", 0.0229, 0.6015, 0.7564], ["F", "4e", 0.1476, 0.2378, 0.5569], ["F", "4e", 0.1732, 0.7362, 0.0814], ["F", "4e", 0.1771, 0.6888, 0.3327], ["F", "4e", 0.3112, 0.5916, 0.8944], ["F", "4e", 0.3363, 0.5243, 0.6406], ["F", "4e", 0.4952, 0.7466, 0.7214]]}}, "values": {"formation_energy_eV_per_atom": -2.805, "energy_above_hull_meV_per_atom": 9, "band_gap_eV": 2.99, "gap_is_direct": true, "least_direct_gap_eV": 2.99, "density_g_per_cm3": 4.65, "volume_Å3_per_atom": 19.77, "magnetic_order": "antiferromagnetic", "kind_of_order_is_decided_in_this_method": true, "net_moment_μB_per_formula_unit": 0.0, "dimensions_of_bonding": 3, "is_polar": false, "nearest_neighbours_Å": {"Fe–F": 1.96, "Cs–F": 2.92}, "neighbours": {"Cs1 and Cs3": "10 F at 3.07 to 3.40 Å", "Cs2": "10 F at 3.00 to 3.19 Å", "Cs4": "8 F at 2.92 to 3.10 Å", "Fe1 and Fe2": "6 F at 1.96 to 2.23 Å [FeF₆ octahedron, uneven bonds, angles 79 to 95°]", "F1 and F4": "2 Fe at 2.09 to 2.11 Å (173 to 180° apart) and 4 Cs at 3.07 to 3.34 Å", "F2, F5 and F6": "2 Fe at 2.05 to 2.23 Å (82 to 84° apart) and 4 Cs at 2.97 to 3.38 Å", "F3, F7 and F8": "1 Fe at 1.96 to 2.06 Å and 5 Cs at 2.92 to 3.40 Å"}, "shortest_distances_of_other_pairs_Å": {"Fe–Fe": 2.86, "Cs–Fe": 3.62}, "lowest_mixture_of_other_formulas": [{"formula": "Cs2FeF4", "space_group": "I4/mmm", "share_of_atoms": 0.808, "formation_energy_eV_per_atom": -2.827, "structure_is_by_analogy": true}, {"formula": "CsFeF3", "space_group": "Cmcm", "share_of_atoms": 0.192, "formation_energy_eV_per_atom": -2.758, "structure_is_from": "the Materials Project"}], "energy_above_that_mixture_meV_per_atom": 9}, "measured": ["Measured at an unlisted temperature: a = 7.897 Å, b = 11.077 Å, c = 11.819 Å and β = 92.49° (Averdunk and Hoppe, Zeitschrift für anorganische und allgemeine Chemie 557, 23, 1988; COD 1537696). The relaxed volume is 0.5% smaller. In the measured cell, the relaxed fractional coordinates put every atom within 0.08 Å of its measured place.", "Measured: volume 19.86 Å³/atom (diffraction)."], "notes_on_the_results": {"notes": ["Through its 6 F, Fe1 shares a face with 1 Fe, and corners with 2 Fe (Fe–F–Fe 173 to 180°). Through its 6 F, Fe2 shares a face with 1 Fe, and a corner with 1 Fe (Fe–F–Fe 173°). That count leaves out Cs.", "The relaxed crystal is itself among the listed phases, one from the Materials Project, and the Materials Project or the COD lists a sample in its space group.", "Occupations of the d shells' natural orbitals, out of 1 for each spin, with U = 2.5 eV on Fe: Fe1, majority 1.00 × 4, 0.99 and minority 0.99, 0.10, 0.06, 0.04, 0.03; Fe2, majority 1.00 × 4, 0.99 and minority 0.99, 0.10, 0.06, 0.03 × 2.", "The electrons with a U may settle in several states, and this is the lowest that a search found in this cell.", "The band gap is direct, at Γ. The valence bands are as high at the zone-boundary point k = (0.5, 0, 0), to within 0.01 eV. Here k is in the reciprocal axes of the conventional cell."]}, "run_times": {"relaxation_and_ground_state": ["The learned potential PET-OMat, first guess at the structure, which DFT may not use (52 atoms): 7 s on 4 vCPUs (AMD EPYC).", "r²SCAN+U single point, 63 runs: from 13 s (52 atoms, 12 k-points, light settings) to 4.5 min (52 atoms, 40 k-points, spin-polarised) on 16 vCPUs, summing to 53 min.", "r²SCAN+U search for the lowest filling of the orbitals, 2 runs (52 atoms, 4 k-points, spin-polarised, light settings): 1.7 to 8.7 min each on 16 vCPUs.", "r²SCAN+U relaxation (52 atoms, 12 k-points, spin-polarised, 6 steps): 43 s on 16 vCPUs (AMD EPYC).", "r²SCAN+U single point with band energies, 2 runs (52 atoms, 40 k-points, spin-polarised): 4.8 min (bands at 27 k-points) and 6.2 min (bands at 57 k-points) on 16 vCPUs (Intel Xeon).", "Together these used 20 vCPU-hours."]}}